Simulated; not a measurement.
{"formula": "Y8Sb3Te4", "space_group": "C2/m", "property": "orbital make-up of the electronic states", "method": {"name": "r²SCAN+rVV10, with Löwdin's projections of the states", "program": "our DFT code", "known_error": "In our tests on 61 crystals, our DFT code and VASP agreed within 0.05 eV on a centre and 1 point on a share nine times in ten, but another choice of orbitals often changes a share by 10 to 60% of itself, and typically moves a centre by 0.1 eV, or by 0.3 for an early metal's d and 0.7 for a metal's p."}, "notes": ["Our DFT code projects the states on free atoms' orbitals, made orthogonal by Löwdin's method, and our own script averages over energy, so counts and shares are approximate.", "A shell's centre is the mean energy of the middle 80% of its filled states, over all its element's atoms, and its marks are the means around their 10% and 90% points. Its count includes its share of the bonds, so a formally empty shell has one too.", "Energies are from the Fermi level, and states are counted down to −17 eV. A shell may have gaps between its marks, so its centre is a mean and needn't be a level. Weight in a distant band can pull a mark far out, and the centre too.", "Densities of states are of both spins, and are converged to about 5%, except beside narrow peaks and in dips. Those at the Fermi level are averaged over about 0.1 eV, so beside a steep edge they take in its tail.", "The rest of the states lies in shells that aren't named, such as most elements' outer s, or in no orbital, as between the atoms. Most metals' empty p shells aren't projected on, so their neighbours' counts and shares take in part of that weight.", "The d shell of Y is wide enough to take in part of the neighbours' states, so its weight in the filled states and at the Fermi level can be too high.", "These states are calculated without spin–orbit coupling, which would split Sb 5p and Te 5p."], "structure": {"cell": {"a": 12.174, "b": 12.194, "c": 8.604, "beta": 134.84}, "sites": [["Y", "4g", 0, 0.2463, 0], ["Y", "4h", 0, 0.2443, 0.5], ["Y", "4i", 0.2397, 0, 0.495], ["Y", "4i", 0.2436, 0, 0.9928], ["Sb", "2a", 0, 0, 0], ["Sb", "4f", 0.25, 0.25, 0.5], ["Te", "2b", 0, 0.5, 0], ["Te", "2d", 0, 0.5, 0.5], ["Te", "4e", 0.25, 0.25, 0]], "relaxed_in": "r²SCAN+rVV10", "starting_structure": "a calculated one from the Alexandria database"}, "values": {"filled_shells": {"Y 4d": {"electrons_per_atom": 2.1, "centre_eV": -2.86, "lower_mark_eV": null, "upper_mark_eV": -0.3}, "Sb 5s": {"electrons_per_atom": 1.5, "centre_eV": -9.96, "lower_mark_eV": -10.3, "upper_mark_eV": -9.1}, "Sb 5p": {"electrons_per_atom": 3.9, "centre_eV": -3.02, "lower_mark_eV": -4.6, "upper_mark_eV": -2.1}, "Te 5s": {"electrons_per_atom": 1.6, "centre_eV": -12.76, "lower_mark_eV": -13.1, "upper_mark_eV": -12.2}, "Te 5p": {"electrons_per_atom": 4.5, "centre_eV": -4.46, "lower_mark_eV": -5.5, "upper_mark_eV": -3.2}}, "states_at_the_fermi_level_per_eV_per_atom": 0.45, "mean_states_per_eV_per_atom_in_ranges_from_the_fermi_level": {"−1.5 to 0 eV": 0.31, "−0.3 to 0 eV": 0.47, "0 to 0.3 eV": 0.36, "0 to 1.5 eV": 0.71}, "shares_at_the_fermi_level_percent": {"Y 4d": 83, "Sb 5p": 4, "Te 5p": 4, "the rest": 8}, "states_at_the_fermi_level_per_eV_per_atom_of_its_element": {"Y 4d": 0.71, "Sb 5s": 0.004, "Sb 5p": 0.094, "Te 5s": 0.004, "Te 5p": 0.067}}, "ground_state": {"method": "r²SCAN+rVV10", "program": "our DFT code", "energy_above_hull_meV_per_atom": 71, "magnetic_order": "none"}, "notes_on_the_results": {"notes": ["Part of Y 4d lies far down, among the s bands, which pull its lower mark down to −8.1 eV, so that isn't given as a value.", "Within 1.5 eV of the Fermi level the density of states, per eV and atom and averaged over about 0.1 eV, is highest (1.11) at the upper end of that range. Within 1.5 eV of the Fermi level it is lowest (0.026) at −1.40 eV."]}, "run_times": {"this_property": ["Our DFT code, r²SCAN+rVV10 single point with density of states (15 atoms, 150 k-points, 1,100-point k-mesh for the density of states): 1.8 min on 16 vCPUs (AMD EPYC)."]}}